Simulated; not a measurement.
{"formula": "Zr3Ga", "space_group": "I4/mmm", "property": "relaxed structure and formation energy", "method": {"name": "r²SCAN", "program": "dft", "known_error": "On alloys and other crystals with few anions or none in our tests, it missed measured formation enthalpies by 0.05 eV per atom and volumes by 1.5% on average. Its competing phases and elements may have used any of our builds. Put on one zero, their energies agreed within 0.13 meV per atom in nine of ten, but about one magnetic run in fifty ended in another state."}, "notes": ["A learned potential took the relaxation's first steps, and DFT finished it. No distortion of lower symmetry was looked for, except any that an order of spins or orbitals brings, so the crystal may be unstable against one.", "The hull is built from a list of measured and predicted phases of these elements, in the same method. Most of those were relaxed by a learned potential and then loosely by DFT, which in a few left the potential's cell as it was.", "In our tests the cohesive energies of 22 transition metals missed by 0.4 eV per atom on average, and a compound carries its elements' errors in proportion.", "The states at the Fermi level are averaged over about 0.1 eV.", "A label such as Zr1 counts that element's sites, in the structure's order.", "The formation energy is relative to ω-Zr (lower in r²SCAN than its usual form) and α-Ga."], "values": {"formation_energy_eV_per_atom": -0.317, "energy_above_hull_meV_per_atom": 80, "cohesive_energy_eV_per_atom": 5.29, "band_gap_eV": 0.0, "states_at_fermi_level_per_eV_per_atom": 0.83, "unenhanced_sommerfeld_coefficient_mJ_per_K2_per_mol_of_atoms": 1.96, "density_g_per_cm3": 6.86, "volume_Å3_per_atom": 20.79, "magnetic_order": "none", "dimensions_of_bonding": 3, "is_polar": false, "nearest_neighbours_Å": {"Zr–Ga": 3.0, "Zr–Zr": 3.0}, "neighbours": {"Zr1": "4 Ga at 3.00 Å and 8 Zr at 3.14 Å [cuboctahedron]", "Zr2": "8 Zr (4 at 3.00 and 4 at 3.14 Å) and 4 Ga at 3.14 Å [cuboctahedron]", "Ga": "12 Zr (4 at 3.00 and 8 at 3.14 Å) [cuboctahedron]"}, "lowest_mixture_of_other_formulas": [{"formula": "Zr2Ga", "space_group": "I4/mcm", "share_of_atoms": 0.75, "formation_energy_eV_per_atom": -0.53, "structure_is_from": "the Materials Project"}, {"formula": "Zr", "share_of_atoms": 0.25}], "energy_above_that_mixture_meV_per_atom": 80}, "structure": {"cell": {"a": 4.242, "c": 9.242}, "sites": [["Zr", "2a", 0, 0, 0], ["Zr", "4d", 0, 0.5, 0.25], ["Ga", "2b", 0, 0, 0.5]], "relaxed_in": "r²SCAN", "before_relaxation": {"source": "a calculated one from the Alexandria database", "space_group": "I4/mmm", "cell": {"a": 4.264, "c": 9.234}, "sites": [["Zr", "2a", 0, 0, 0], ["Zr", "4d", 0, 0.5, 0.25], ["Ga", "2b", 0, 0, 0.5]]}}, "notes_on_the_results": {"notes": ["Another structure of this formula, one from the Materials Project in space group Pm-3m, lies 34 meV per atom below the crystal. That structure has a formation energy of −0.351 eV per atom and 20.5 Å³ per atom, and is listed with 4 atoms in its primitive cell. On its own mesh of k-points, that structure's gap is zero in r²SCAN.", "The relaxed crystal is itself among the listed phases, one built by analogy with a form of Ti₃Ga.", "No lower state came from starting with parallel or opposed spins."]}, "run_times": {"relaxation_and_ground_state": ["The learned potential PET-MAD, first guess at the structure, which DFT may not use (4 atoms): 13 s on 4 vCPUs (AMD EPYC).", "r²SCAN single point, 15 runs: from 6 s (4 atoms, 400 k-points, light settings) to 24 s (8 atoms, 196 k-points, spin-polarised, light settings) on 4 vCPUs, summing to 2.5 min.", "r²SCAN single point, 2 runs (8 atoms, 256 k-points, spin-polarised, light settings): 9 to 10 s each on 16 vCPUs (Intel Xeon).", "r²SCAN relaxation (4 atoms, 512 k-points, 5 steps): 10 s on 4 vCPUs (Intel Xeon).", "r²SCAN relaxation (4 atoms, 3,200 k-points, 5 steps): 17 s on 16 vCPUs (Intel Xeon).", "r²SCAN single point with band energies (4 atoms, 600 k-points, bands at 284 k-points): 15 s on 4 vCPUs (AMD EPYC).", "Together these used 22 vCPU-minutes."]}}